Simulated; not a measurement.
{"fragment": "PtF6", "formula": "PtF6", "covered_by": "CH3*, 6 in the cell, or 3.8 a nm²", "face": "PtSi(011)", "about": "Part of a network of reactions for the thermal atomic layer deposition of PtSi on itself. The slab was cut from the crystal at rev-vdW-DF2's lattice (a = 5.657, b = 3.626, c = 5.967 Å), and is 8.2 Å thick, with its lowest 50% of atoms held and Si outermost. In rev-vdW-DF2 it had the lowest surface energy of 37 endings of 9 low-index faces that aren't polar, each in its smallest cell, at chemical potentials midway between those of the film's equilibria with its two neighbouring solids. In rev-vdW-DF2's tests of this slab with Cl, CO and an adatom, a finer k-mesh than the energies' moved an energy of adsorption by up to 0.02 eV (1.4%), and more held layers by 0.11 eV (9.7%), where the percentages are of those energies' mean size.", "method": "Plane-wave PAW DFT in our DFT code. rev-vdW-DF2 made the structures and vibrations, from starts that learned potentials proposed, and r²SCAN+rVV10, optB88-vdW and RPBE are single points on those structures. optB88-vdW is close kin to rev-vdW-DF2, so their agreement shows little. RPBE has no dispersion, so it binds large fragments too weakly, to the slab and to each other. A star marks what is adsorbed. Energies are electronic, with no zero-point energy unless they say so. PET-MAD ran with D3 dispersion. The slab is Pt48Si48, with its lowest 48 atoms held, in a cell of 1.58 nm² by 25 Å, with a dipole correction. Its k-mesh is 2×2 shifted for structures and 2×2 shifted for energies, which are extrapolated from a Gaussian smearing of 0.2 eV. Each energy had a search for lower electronic states. rev-vdW-DF2's also tested for a magnet, and the other methods have spin only where it found one. In a bond or a structure the slab's atoms are marked (s) and the layer's (l), and z is from the slab's highest atom under the layer alone. Atoms count as bonded within 1.22 times the sum of their covalent radii plus 0.1 Å, and hollows of different stacking aren't told apart. Wavenumbers are with the slab held still, so by the reduced mass the stretch of a bond to one of its atoms is too low, by up to about half where that atom is much the lighter. The layer is held still too, so the stretch of a heavy atom's bond to one of its light atoms can be several times too low. The layer's copies are spectators, and whatever the equation names is added to them. Every structure has that same count, which stay whole on the slab but are arranged anew, and its energy is taken against the layer alone, as its own search arranged it, which needn't be the lowest way. What is added can squeeze the spectators into the rest of a small cell, which can cost more than on a wide face at this coverage. Only a metal atom that is added, bare or in a complex, may bond to spectators, and not if one of its ligands is their like. Any other bond to one counts as another species, and so as another step. Whether such a layer would form, or last at a process's temperature, isn't tested here.", "the_layer_alone_in_rev-vdW-DF2": {"copies_by_their_bonds": {"C to 1 Si": 6}}, "known_errors": ["Against 9 binding energies of H, O and small molecules on Ru, Rh and Ir, derived from measurements, the mean absolute error was 0.33 eV (29% of the mean size) in rev-vdW-DF2, 0.49 (43%) in r²SCAN+rVV10, 0.33 (29%) in optB88-vdW and 0.29 (25%) in RPBE. In rev-vdW-DF2, all of them were too strong. RPBE's error is mostly that of NH₃ and two alkanes, which it binds too weakly or not at all. In rev-vdW-DF2, 7 differences between them of over 0.2 eV (0.61 on average) were 25% off, and 100% had the right sign. So rev-vdW-DF2 missed our pass mark (0.2 eV and 25%, with differences under 50% off and 85% right in sign). Trends between faces are barely tested. No measured case had a halogen, a precursor or a large ligand, or was on Mo or a compound.", "In all 26 whole reactions that were checked against tabulated enthalpies (of metal halides, carbonyls and RuO₄), all four methods put the way from the gaseous precursor to the film too far uphill, by a mean 1.6 to 1.9 eV a molecule (47% to 57% of the mean size). Their spread doesn't show this error, and how it's shared among the steps is unknown.", "That check is of clean faces. Among spectators only two values were checked, water's binding among O on Ru and CO's barrier to burning among O on Rh (with 0.44 of a layer, against the measured 0.5), and the mean absolute error was 0.18 eV (20% of the mean size) in rev-vdW-DF2, 0.33 (37%) in r²SCAN+rVV10, 0.18 (21%) in optB88-vdW and 0.27 (30%) in RPBE. These are too few for a pass.", "A lower arrangement may exist. A fragment that is no step's reactant has seldom had such a start.", "Of 161 random states and tops on covered faces, a search twice as long from another seed found one lower by over 0.1 eV for 29 (18%), by 1.12 eV at most, and only a higher one for 25. It found one for 1 of the 2 that had none.", "In 14 random cases with no spin in the narrower cells, VASP's r²SCAN+rVV10 gave the saddles' heights over their two ends within 0.008 eV of this program's on average (1.0% of their mean size), and 0.04 eV at worst."], "search": "The learned potential PET-MAD relaxed 56 starts, and then 32 changes to the lowest. The starts brought the free molecule down onto the layer or into a hole in it, or took its poses from the clean face, so a lower form may lie behind a barrier. Some were set aside, as it broke up (6 starts). Another learned potential relaxed the lowest again. DFT relaxed 5 of the proposed structures.", "reaction": "PtF6(g) → PtF6*", "its_energy_eV": {"covered": {"rev-vdW-DF2": -6.85, "r²SCAN+rVV10": -7.66, "optB88-vdW": -7.07, "RPBE": -6.04, "range": "1.62 eV, 23% of their mean size (0.81 eV without RPBE)", "signs": "agree"}}, "in_rev-vdW-DF2": {"bonded": "F to 1 Si (×2)", "bonds_to_the_slab_Å": {"F3–Si(s)": [1.68], "F7–Si(s)": [1.68]}, "own_bonds_Å": {"Pt1–F2": 1.96, "Pt1–F3": 2.19, "Pt1–F4": 1.9, "Pt1–F5": 1.9, "Pt1–F6": 1.95, "Pt1–F7": 2.2}, "bader_charge_e": -1.95, "bader_charges_e": {"Pt1": 1.8, "F2": -0.6, "F3": -0.81, "F4": -0.48, "F5": -0.47, "F6": -0.59, "F7": -0.81}, "work_function_eV": {"the_layer_alone": 4.23, "with_it": 5.72}, "to_the_nearest_spectators_Å": ["F2–H(l) 2.18", "F6–H(l) 2.26", "F7–H(l) 2.84"], "structure_Å": "Pt1 0.00 0.00 2.85; F2 1.18 -1.55 2.67; F3 -1.41 -1.03 1.51; F4 1.16 0.83 4.10; F5 -1.09 -0.92 4.10; F6 -1.18 1.56 2.85; F7 1.35 1.11 1.51; Si(s) -1.25 -1.25 -0.15; Si(s) 1.22 1.32 -0.15; H(l) 2.56 -3.09 2.00; H(l) -2.57 3.11 1.98; H(l) 1.76 3.82 2.24"}, "notes": ["So that value says nothing of the layer's effect, and isn't given."], "doubts": ["Some of these results are doubtful; see the notes after them."], "notes_on_the_results": {"doubts": ["In rev-vdW-DF2 2 of 5 starts of PtF6* didn't stay as they were. The lowest of those became PtF4* + 2 F*, 2.10 eV below the given state, which may be short-lived.", "On PET-MAD 6 of 56 starts of PtF6* broke up, so it may split where it reaches the slab, as most of those starts put it in a ready hole in the layer. Its state is only the lowest that stayed whole."]}, "run_times": ["a search for a fragment's layers with the learned potential PET-MAD (176 atoms): 6,573 s on 16 vCPUs (AMD EPYC).", "anneals by molecular dynamics, and relaxations with a learned potential, and not DFT (120 atoms): 118 s on one shared H100.", "relaxations with a learned potential, and not DFT, 2 runs (120 to 127 atoms): 1 to 3 s each on one shared H100.", "rev-vdW-DF2 relaxation of a slab in our DFT code, 9 runs (120 to 127 atoms): 216 to 1,672 s each on 16 vCPUs (AMD EPYC, Intel Xeon).", "rev-vdW-DF2 single point on a slab in our DFT code, with a search for lower electronic states, 3 runs (120 to 127 atoms): 105 to 474 s each on 16 vCPUs (AMD EPYC, Intel Xeon).", "a search for a fragment's poses with the learned potential PET-MAD (103 atoms): 960 s on 16 vCPUs (AMD EPYC).", "a search for a fragment's poses among spectators with the learned potential PET-MAD (127 atoms): 547 s on 16 vCPUs (Intel Xeon).", "r²SCAN+rVV10 single point on a slab in our DFT code, with a search for lower electronic states, 2 runs (120 to 127 atoms): 239 to 244 s each on 16 vCPUs (AMD EPYC, Intel Xeon).", "optB88-vdW single point on a slab in our DFT code, with a search for lower electronic states, 2 runs (120 to 127 atoms): 61 to 70 s each on 16 vCPUs (AMD EPYC, Intel Xeon).", "RPBE single point on a slab in our DFT code, with a search for lower electronic states, 2 runs (120 to 127 atoms): 45 to 66 s each on 16 vCPUs (AMD EPYC, Intel Xeon).", "rev-vdW-DF2 force constants of an adsorbate by finite differences in our DFT code, 2 runs (127 atoms): 368 to 1,526 s each on 16 vCPUs (AMD EPYC, Intel Xeon)."]}